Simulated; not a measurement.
{"formula": "Na2SrBe2F8", "space_group": "R-3m", "property": "Bader charges", "method": {"name": "r²SCAN, with Bader's analysis of the density", "program": "our DFT code", "known_error": "In our tests on over 100 crystals, our DFT code's and VASP's mean charges of an element differed by 0.01 e in the median, and by about 0.3 e at most, in perchlorates, where our DFT code's match a calculation with all the electrons."}, "notes": ["A Bader charge is not an oxidation state: in a salt it's usually smaller, and in an alloy it also counts how the atoms share the space.", "Our own script averages the atoms' charges, and gives any maximum of the density on a bond between two like atoms of a non-metal or metalloid to those atoms.", "The remaining notes are on the crystal's structure and ground state.", "The gap of a halide in r²SCAN is typically 25 to 35% too narrow, by our tests."], "values": {"mean_charges_e": {"Na": 0.92, "Sr": 1.74, "Be": 1.78, "F": -0.89}, "mean_basin_volumes_Å3": {"Na": 8.5, "Sr": 16.0, "Be": 1.3, "F": 14.1}}, "structure": {"cell": {"a": 5.229, "c": 18.744}, "sites": [["Na", "6c", 0, 0, 0.2], ["Sr", "3a", 0, 0, 0], ["Be", "6c", 0, 0, 0.4083], ["F", "6c", 0, 0, 0.3247], ["F", "18h", 0.1609, 0.8391, 0.5652]], "relaxed_in": "r²SCAN", "starting_structure": "a calculated one, made by putting other elements into a structure from the Materials Project or the Crystallography Open Database and relaxing it with the learned potential PET-OMat"}, "ground_state": {"method": "r²SCAN", "program": "our DFT code", "energy_above_hull_meV_per_atom": 16, "magnetic_order": "none"}, "run_times": {"this_property": ["Our DFT code, r²SCAN single point with Bader charges (13 atoms, 245 k-points): 16 s on 4 vCPUs (Intel Xeon)."]}}